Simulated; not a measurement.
{"formula": "Na3AuH4", "space_group": "Pmn2_1", "property": "spin–orbit splittings at the band edges", "method": {"name": "r²SCAN with spin–orbit coupling", "program": "dft", "known_error": "In our tests on 11 semiconductors with no atom heavier than tellurium, r²SCAN's split-off energies were typically 5% under the measured ones (in Carrier and Wei, arXiv:cond-mat/0403409), while its gaps are usually too narrow, and its spin splittings have had only one test against measurement (Sakano et al., arXiv:1205.3005)."}, "notes": ["The bands, and so the gap, were made self-consistent with spin–orbit coupling, with no atom moved.", "Coordinates of k are in the reciprocal axes of the conventional cell.", "The remaining notes are on the crystal's structure and ground state.", "The gap in r²SCAN is typically 20 to 30% too narrow, by our tests."], "structure": {"cell": {"a": 6.82, "b": 6.103, "c": 5.599}, "sites": [["Na", "2a", 0, 0.0955, 0], ["Na", "4b", 0.2411, 0.3334, 0.4936], ["Au", "2a", 0, 0.7921, 0.4804], ["H", "2a", 0, 0.0821, 0.4195], ["H", "2a", 0, 0.7799, 0.7979], ["H", "4b", 0.228, 0.6973, 0.3984]], "relaxed_in": "r²SCAN", "starting_structure": "a calculated one from the Alexandria database"}, "values": {"r²SCAN_gap_without_the_coupling_eV": 2.26, "r²SCAN_gap_with_the_coupling_eV": 2.2, "valence_top_at": "near k = (0.04, 0, 0)", "conduction_bottom_at": "near k = (0, 0.16, 0)", "valence_spin_splitting_meV": 10, "valence_spin_splitting_coefficient_α_eV_Å": 0.13, "conduction_spin_splitting_meV": 74}, "ground_state": {"method": "r²SCAN", "program": "dft", "energy_above_hull_meV_per_atom": 39, "magnetic_order": "none"}, "notes_on_the_results": {"notes": ["Without the coupling, neither edge is a threefold level that lies clear of the other bands, so no split-off energy is given.", "Spins at the valence edge: the band's two branches lie 10.0 meV apart. The edge lies 0.038 Å⁻¹ from Γ, where time reversal makes them meet, and 3.0 meV higher than the band there. Near Γ they part by 2αk, with a linear coefficient α of 0.13 eV Å along [1 0 0] and next to nothing across it. The spins keep mostly to one axis, along [0 1 0]. Their component along it makes up 97% of their squared length, with each direction of k weighted by its splitting squared. Rashba's pattern makes up 67% of the spins' squared length, with the same weights.", "Spins at the conduction edge: the band's two branches lie 74 meV apart. The edge lies 0.161 Å⁻¹ from Γ, where time reversal makes them meet, and 126 meV lower than the band there. That is more than the splitting, so the edge has been moved by something else, and no linear coefficient describes it. Close to Γ the band's branches part by 2αk, with α of 0.43 eV Å along [0 1 0], 0.28 along [1 0 0], and next to nothing at right angles to both, which doesn't count as the edge's."]}, "run_times": {"this_property": ["r²SCAN+SOC single point with band energies (16 atoms, 48 k-points, with a search for the band edges over many further k-points): 39 s on 16 vCPUs (Intel Xeon)."]}}